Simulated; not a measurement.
{"formula": "Lu11Y5O24", "space_group": "P1", "property": "band gap under pressure", "method": {"name": "r²SCAN, from cells of slightly less and more volume with the shape and atoms relaxed, at 0 K", "program": "dft", "known_error": "In our tests of r²SCAN on nine mostly stiff crystals without moments, the gap's dE/d ln V was on average 1.0 eV from the measured one and its dE/dP 7 meV per GPa, though a soft crystal's error per GPa can be many times that."}, "notes": ["The remaining notes are on the crystal's structure and ground state.", "The gap in r²SCAN is typically 20 to 30% too narrow, by our tests."], "structure": {"cell": {"a": 9.028, "b": 9.042, "c": 9.042, "alpha": 109.52, "beta": 109.45, "gamma": 109.41}, "sites": [["Lu", "1a", 0, 0, 0], ["Lu", "1a", 0.0011, 0.5001, 0.5024], ["Lu", "1a", 0.2473, 0.7806, 0.0295], ["Lu", "1a", 0.2516, 0.2852, 0.5383], ["Lu", "1a", 0.2836, 0.0335, 0.8172], ["Lu", "1a", 0.4664, 0.7502, 0.7844], ["Lu", "1a", 0.4975, 0.5643, 0.0638], ["Lu", "1a", 0.5005, 0.0684, 0.5697], ["Lu", "1a", 0.7168, 0.5331, 0.7526], ["Lu", "1a", 0.7489, 0.2827, 0.0324], ["Lu", "1a", 0.9661, 0.2509, 0.7842], ["Y", "1a", 0.0339, 0.817, 0.2834], ["Y", "1a", 0.2164, 0.5323, 0.2506], ["Y", "1a", 0.5319, 0.3139, 0.2836], ["Y", "1a", 0.7507, 0.7838, 0.5354], ["Y", "1a", 0.782, 0.0338, 0.3151], ["O", "1a", 0.0173, 0.0608, 0.2639], ["O", "1a", 0.0237, 0.297, 0.58], ["O", "1a", 0.0246, 0.0268, 0.7646], ["O", "1a", 0.2058, 0.7514, 0.7604], ["O", "1a", 0.2162, 0.511, 0.9873], ["O", "1a", 0.2408, 0.0475, 0.5705], ["O", "1a", 0.2627, 0.5223, 0.5055], ["O", "1a", 0.2792, 0.0501, 0.0736], ["O", "1a", 0.2978, 0.8201, 0.3049], ["O", "1a", 0.4773, 0.2723, 0.4947], ["O", "1a", 0.4794, 0.5434, 0.3032], ["O", "1a", 0.4898, 0.5122, 0.8064], ["O", "1a", 0.5093, 0.3142, 0.0184], ["O", "1a", 0.5163, 0.8237, 0.0618], ["O", "1a", 0.5225, 0.0112, 0.7949], ["O", "1a", 0.707, 0.0151, 0.5266], ["O", "1a", 0.7184, 0.7952, 0.7774], ["O", "1a", 0.7416, 0.2423, 0.2598], ["O", "1a", 0.7616, 0.3286, 0.8081], ["O", "1a", 0.7771, 0.7694, 0.2894], ["O", "1a", 0.7957, 0.5537, 0.5498], ["O", "1a", 0.9762, 0.5524, 0.2741], ["O", "1a", 0.9786, 0.7385, 0.9979], ["O", "1a", 0.9841, 0.2467, 0.0408]], "relaxed_in": "r²SCAN", "starting_structure": "a guess, made by putting other elements into another crystal's structure, and relaxing or resizing it with learned potentials"}, "values": {"gap_slope_with_pressure_meV_per_GPa": 15.2, "gap_slope_with_log_volume_eV": -2.41, "least_direct_gap_slope_with_log_volume_eV": -2.41, "hydrostatic_bulk_modulus_GPa": 159}, "ground_state": {"method": "r²SCAN", "program": "dft", "energy_above_hull_meV_per_atom": 3, "band_gap_eV": 4.21, "magnetic_order": "none"}, "notes_on_the_results": {"notes": ["With 2% less and more volume (steps of 0.02 in ln V), and the shape and atoms relaxed, the pressure changes by +3.31 and −3.04 GPa, which is a bulk modulus of 159 GPa. Each 1% of volume changes a by 0.33%, b by 0.33% and c by 0.34%, and the angles too.", "The r²SCAN gap changes by +47 meV when squeezed and by −50 meV when stretched, so dE/d ln V is −2.41 eV and dE/dP is 15.2 meV per GPa.", "The gap stays direct, so the least direct gap has nearly the same slope."]}, "run_times": {"this_property": ["r²SCAN relaxation in a fixed cell, 9 runs (40 atoms, 4×4×4 k-mesh): from 85 s (3 steps) to 4.0 min (4 steps) on 16 vCPUs, summing to 28 min.", "r²SCAN single point with band energies, 3 runs (40 atoms, 3×3×3 k-mesh, bands at 52 k-points): 36 to 62 s each on 16 vCPUs, summing to 2.3 min.", "Together these used 8.0 vCPU-hours."]}}